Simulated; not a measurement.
{"formula": "SrLa2HfO6", "space_group": "R3", "property": "infrared spectrum", "method": {"name": "r²SCAN, from the harmonic vibrations at Γ and the Born charges", "program": "dft", "known_error": "In our tests of r²SCAN on 200 measured infrared and Raman lines of 41 crystals, half of the frequencies were within 1.6% and nine in ten within 7%, soft ones worst, but no intensity was compared with a measurement."}, "notes": ["By symmetry, the optical modes are 9A + 9E, seen in both Raman and infrared spectra.", "Only a few kinds of bond are examined in naming a mode's motion, so it may also stretch others.", "The lines are at their harmonic, transverse frequencies. Stability away from Γ wasn't calculated. Intensities are areas, averaged over directions and for a mole of the formula as it's written. A relative one has the largest as 100. Brackets give the direction of the field that is absorbed. Only the main shares of the kinetic energy are given.", "The values leave out spin–orbit coupling.", "The remaining notes are on the crystal's structure and ground state.", "The gap in r²SCAN is typically 20 to 30% too narrow, by our tests."], "values": {"infrared_active_lines": 18, "strongest_line_cm-1": 305, "its_intensity_km_per_mol": 3686, "total_intensity_km_per_mol": 9272, "highest_polar_longitudinal_frequency_cm-1": 639, "lines": [{"frequency_cm-1": 106, "symmetry": "A (∥ c)", "relative_intensity": 0, "raman_active": true, "kinetic_energy": "La 68%, Hf 22%"}, {"frequency_cm-1": 134, "symmetry": "E (⊥ c)", "relative_intensity": 2, "raman_active": true, "kinetic_energy": "La 78%, Hf 16%"}, {"frequency_cm-1": 150, "symmetry": "A (∥ c)", "relative_intensity": 4, "raman_active": true, "kinetic_energy": "La 51%, Sr 39%"}, {"frequency_cm-1": 155, "symmetry": "E (⊥ c)", "relative_intensity": 6, "raman_active": true, "kinetic_energy": "La 45%, Sr 26%, Hf 18%"}, {"frequency_cm-1": 177, "symmetry": "A (∥ c)", "relative_intensity": 14, "raman_active": true, "kinetic_energy": "Sr 38%, La 33%, O 19%"}, {"frequency_cm-1": 184, "symmetry": "E (⊥ c)", "relative_intensity": 6, "raman_active": true, "kinetic_energy": "Sr 55%, La 18%, Hf 15%"}, {"frequency_cm-1": 224, "symmetry": "E (⊥ c)", "relative_intensity": 5, "raman_active": true, "kinetic_energy": "O 89%"}, {"frequency_cm-1": 252, "symmetry": "E (⊥ c)", "relative_intensity": 34, "raman_active": true, "kinetic_energy": "O 84%", "motion": "bends HfO₆ groups"}, {"frequency_cm-1": 254, "symmetry": "A (∥ c)", "relative_intensity": 32, "raman_active": true, "kinetic_energy": "O 65%, Hf 29%", "motion": "bends HfO₆ groups"}, {"frequency_cm-1": 301, "symmetry": "A (∥ c)", "relative_intensity": 2, "raman_active": true, "kinetic_energy": "O 97%", "motion": "bends HfO₆ groups"}, {"frequency_cm-1": 305, "symmetry": "E (⊥ c)", "relative_intensity": 100, "raman_active": true, "kinetic_energy": "O 88%", "motion": "bends HfO₆ groups"}, {"frequency_cm-1": 318, "symmetry": "A (∥ c)", "relative_intensity": 4, "raman_active": true, "kinetic_energy": "O 100%", "motion": "turns HfO₆ groups"}, {"frequency_cm-1": 387, "symmetry": "E (⊥ c)", "relative_intensity": 15, "raman_active": true, "kinetic_energy": "O 99%", "motion": "bends HfO₆ groups"}, {"frequency_cm-1": 419, "symmetry": "A (∥ c)", "relative_intensity": 14, "raman_active": true, "kinetic_energy": "O 98%", "motion": "stretches Hf–O antisymmetrically"}, {"frequency_cm-1": 447, "symmetry": "E (⊥ c)", "relative_intensity": 4, "raman_active": true, "kinetic_energy": "O 98%", "motion": "stretches Hf–O antisymmetrically"}, {"frequency_cm-1": 467, "symmetry": "E (⊥ c)", "relative_intensity": 7, "raman_active": true, "kinetic_energy": "O 99%", "motion": "stretches Hf–O antisymmetrically"}, {"frequency_cm-1": 528, "symmetry": "A (∥ c)", "relative_intensity": 0, "raman_active": true, "kinetic_energy": "O 100%", "motion": "bends HfO₆ groups"}, {"frequency_cm-1": 637, "symmetry": "A (∥ c)", "relative_intensity": 0, "raman_active": true, "kinetic_energy": "O 100%", "motion": "stretches Hf–O symmetrically"}]}, "structure": {"cell": {"a": 6.019, "c": 15.192}, "sites": [["Sr", "3a", 0, 0, 0], ["La", "3a", 0, 0, 0.228], ["La", "3a", 0, 0, 0.7294], ["Hf", "3a", 0, 0, 0.5098], ["O", "9b", 0.0538, 0.3409, 0.1129], ["O", "9b", 0.0648, 0.6626, 0.2699]], "relaxed_in": "r²SCAN", "starting_structure": "a calculated one from the Alexandria database"}, "ground_state": {"method": "r²SCAN", "program": "dft", "energy_above_hull_meV_per_atom": 75, "magnetic_order": "none"}, "notes_on_the_results": {"notes": ["The Born charges, as means over directions and each element's atoms, are 2.58 for Sr, 4.13 for La, 4.77 for Hf and −2.60 for O. A line's dipole needn't follow from the mean Born charges, since their principal values run from −3.55 to −1.66 for O."]}, "run_times": {"this_property": ["r²SCAN DFPT Γ-point phonons, permittivity and Born charges with their ground state (10 atoms, 4×4×4 k-mesh, further k-points of its own for the field's response): 28 s on 16 vCPUs (Intel Xeon)."]}}